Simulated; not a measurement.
{"fragment": "I", "formula": "I", "covered_by": "Br*, 12 in the cell, or 7.9 a nm²", "face": "TaSi₂(10-12)", "about": "Part of a network of reactions for the thermal atomic layer deposition of TaSi2 on itself. The slab was cut from the crystal at rev-vdW-DF2's lattice (a = 4.800, c = 6.586 Å), and is 7.6 Å thick, with its lowest 52% of atoms held and Si outermost. In rev-vdW-DF2 it had the lowest surface energy of 24 endings of 6 low-index faces that aren't polar, each in its smallest cell, at chemical potentials midway between those of the film's equilibria with its two neighbouring solids. In rev-vdW-DF2's tests of this slab with Cl, CO and an adatom, a finer k-mesh than the energies' moved an energy of adsorption by up to 0.009 eV (0.6%), a wider cell (where the site was the same) by 0.01 eV (0.7%), and more held layers by 0.06 eV (3.8%), where the percentages are of those energies' mean size.", "method": "Plane-wave PAW DFT in our DFT code. rev-vdW-DF2 made the structures and vibrations, from starts that learned potentials proposed, and r²SCAN+rVV10, optB88-vdW and RPBE are single points on those structures. optB88-vdW is close kin to rev-vdW-DF2, so their agreement shows little. RPBE has no dispersion, so it binds large fragments too weakly, to the slab and to each other. A star marks what is adsorbed. Energies are electronic, with no zero-point energy unless they say so. PET-MAD ran with D3 dispersion. The slab is Ta27Si60, with its lowest 45 atoms held, in a cell of 1.53 nm² by 22.5 Å, with a dipole correction. Its k-mesh is 2×2 shifted for structures and 3×3 shifted for energies, which are extrapolated from a Gaussian smearing of 0.2 eV. Each energy had a search for lower electronic states. rev-vdW-DF2's also tested for a magnet, and the other methods have spin only where it found one. In a bond or a structure the slab's atoms are marked (s) and the layer's (l), and z is from the slab's highest atom under the layer alone. Atoms count as bonded within 1.22 times the sum of their covalent radii plus 0.1 Å, and hollows of different stacking aren't told apart. Wavenumbers are with the slab held still, so by the reduced mass the stretch of a bond to one of its atoms is too low, by up to about half where that atom is much the lighter. The layer is held still too, so the stretch of a heavy atom's bond to one of its light atoms can be several times too low. The layer's copies are spectators, and whatever the equation names is added to them. Every structure has that same count, which stay whole on the slab but are arranged anew, and its energy is taken against the layer alone, as its own search arranged it, which needn't be the lowest way. What is added can squeeze the spectators into the rest of a small cell, which can cost more than on a wide face at this coverage. Only a metal atom that is added, bare or in a complex, may bond to spectators, and not if one of its ligands is their like. Any other bond to one counts as another species, and so as another step. Whether such a layer would form, or last at a process's temperature, isn't tested here.", "the_layer_alone_in_rev-vdW-DF2": {"copies_by_their_bonds": {"Br to 1 Si and 1 Ta": 6, "Br to 1 Si": 5, "Br to 1 Ta": 1}, "it_rebuilds_the_face": "It moves atoms of the slab by up to about 1.4 Å."}, "known_errors": ["Against 9 binding energies of H, O and small molecules on Ru, Rh and Ir, derived from measurements, the mean absolute error was 0.33 eV (29% of the mean size) in rev-vdW-DF2, 0.49 (43%) in r²SCAN+rVV10, 0.33 (29%) in optB88-vdW and 0.29 (25%) in RPBE. In rev-vdW-DF2, all of them were too strong. RPBE's error is mostly that of NH₃ and two alkanes, which it binds too weakly or not at all. In rev-vdW-DF2, 7 differences between them of over 0.2 eV (0.61 on average) were 25% off, and 100% had the right sign. So rev-vdW-DF2 missed our pass mark (0.2 eV and 25%, with differences under 50% off and 85% right in sign). Trends between faces are barely tested. No measured case had a halogen, a precursor or a large ligand, or was on Mo or a compound.", "That check is of clean faces. Among spectators only two values were checked, water's binding among O on Ru and CO's barrier to burning among O on Rh (with 0.44 of a layer, against the measured 0.5), and the mean absolute error was 0.18 eV (20% of the mean size) in rev-vdW-DF2, 0.33 (37%) in r²SCAN+rVV10, 0.18 (21%) in optB88-vdW and 0.27 (30%) in RPBE. These are too few for a pass.", "A lower arrangement may exist. A fragment that is no step's reactant has seldom had such a start.", "Of 161 random states and tops on covered faces, a search twice as long from another seed found one lower by over 0.1 eV for 29 (18%), by 1.12 eV at most, and only a higher one for 25. It found one for 1 of the 2 that had none.", "In 14 random cases with no spin in the narrower cells, VASP's r²SCAN+rVV10 gave the saddles' heights over their two ends within 0.008 eV of this program's on average (1.0% of their mean size), and 0.04 eV at worst."], "search": "The learned potential PET-MAD relaxed 118 starts, and then 64 changes to the lowest. Some were set aside, as one of the slab's atoms left its site (5 starts); a spectator rose out of contact with the slab (1 start); it bonded to a spectator (1 start). Another learned potential relaxed the lowest again. DFT relaxed 5 of the proposed structures.", "reaction": "I(g) → I*", "its_energy_eV": {"covered": {"rev-vdW-DF2": -1.72, "r²SCAN+rVV10": -1.72, "optB88-vdW": -1.71, "RPBE": -0.74, "range": "0.98 eV, 67% of their mean size (0.01 eV without RPBE)", "signs": "agree"}, "clean": {"rev-vdW-DF2": -2.78, "r²SCAN+rVV10": -2.81, "optB88-vdW": -2.75, "RPBE": -2.03}}, "rise_from_the_clean_face_eV": {"rev-vdW-DF2": 1.06, "r²SCAN+rVV10": 1.09, "optB88-vdW": 1.04, "RPBE": 1.29, "range": "0.25 eV, 22% of their mean size (0.05 eV without RPBE)", "signs": "agree"}, "in_rev-vdW-DF2": {"bonded": "I to 1 Si and 1 Ta", "bonded_on_the_clean_face": "I to 1 Si and 2 Ta", "bonds_to_the_slab_Å": {"I1–Si(s)": [2.52], "I1–Ta(s)": [2.95]}, "bader_charge_e": -0.33, "work_function_eV": {"the_layer_alone": 5.26, "with_it": 5.04}, "wavenumbers_cm-1": "76 81 135", "to_the_nearest_spectators_Å": ["I1–Br(l) 3.49", "I1–Br(l) 3.62", "I1–Br(l) 3.78"], "structure_Å": "I1 0.00 0.00 1.69; Ta(s) 1.00 0.54 -1.03; Si(s) -1.34 -0.60 -0.36; Br(l) -1.30 3.19 1.17; Br(l) 3.39 -1.13 2.24; Br(l) -1.48 -3.47 1.36"}, "notes_on_the_results": {"doubts": ["I*, with the layer, moves an atom of the slab by about 1.96 Å, so it doesn't simply lie on the face as that was cut.", "In rev-vdW-DF2 1 of 5 starts of I* didn't stay as they were. The lowest of those moved an atom of the surface by 2.0 Å, 0.18 eV above the given state.", "I* on the clean face moves an atom of the slab by 1.39 Å, so it doesn't simply lie on the face as that was cut."]}, "run_times": ["a search for a fragment's layers with the learned potential PET-MAD (109 atoms): 3,110 s on 16 vCPUs (AMD EPYC).", "anneals by molecular dynamics, and relaxations with a learned potential, and not DFT (99 atoms): 97 s on one shared H100.", "relaxations with a learned potential, and not DFT, 2 runs (99 to 100 atoms): 2 s each on one shared H100.", "rev-vdW-DF2 relaxation of a slab in our DFT code, 10 runs (99 to 100 atoms): 123 to 213 s each on 16 vCPUs (AMD EPYC, Intel Xeon).", "rev-vdW-DF2 single point on a slab in our DFT code, with a search for lower electronic states, 4 runs (99 to 100 atoms): 33 to 465 s each on 16 vCPUs (AMD EPYC, Intel Xeon).", "a search for a fragment's poses with the learned potential PET-MAD (88 atoms): 120 s on 16 vCPUs (AMD EPYC).", "a search for a fragment's poses among spectators with the learned potential PET-MAD (100 atoms): 695 s on 16 vCPUs (Intel Xeon).", "r²SCAN+rVV10 single point on a slab in our DFT code, with a search for lower electronic states, 2 runs (99 to 100 atoms): 283 to 351 s each on 16 vCPUs (Intel Xeon).", "optB88-vdW single point on a slab in our DFT code, with a search for lower electronic states, 2 runs (99 to 100 atoms): 57 to 98 s each on 16 vCPUs (AMD EPYC, Intel Xeon).", "RPBE single point on a slab in our DFT code, with a search for lower electronic states, 2 runs (99 to 100 atoms): 48 to 74 s each on 16 vCPUs (AMD EPYC).", "rev-vdW-DF2 force constants of an adsorbate by finite differences in our DFT code (100 atoms): 94 s on 16 vCPUs (AMD EPYC)."]}